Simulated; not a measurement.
{"formula": "NbP", "space_group": "P-6m2", "property": "surface energy and work function", "of": {"face": "(0 0 0 1)", "terminations": ["P, with Nb at 1.66 Å beneath it as cut", "Nb, with P at 1.66 Å beneath it as cut"]}, "method": {"name": "r²SCAN on a slab", "program": "dft", "known_error": "In our r²SCAN tests, work functions were 0.2 eV too low on average and up to 0.7 (37 faces of 16 crystals), and five elements' mean surface energies within 21% of measurement; compounds' are untested."}, "notes": ["The surface stress is rough: in our test on one face of a metal, it went from 0.8 to 1.9 N/m with the mesh and the thickness.", "The cut breaks 31.2 Nb–P (2.54 Å) and 10.4 Nb–Nb (3.33 Å) bonds per nm², for the two new faces together.", "The slab's two sides differ, so its energy and stress are their means, and any pair of numbers is in the order of the terminations.", "The slab is bare and stoichiometric. A learned potential (PET-OMat) chose its cut and starting positions, from which r²SCAN relaxed it, with its middle held. A reconstruction may have been missed, and no other thickness was tried."], "caution": "The crystal's structure or ground state is in some doubt; see the notes after the results.", "structure": {"cell": {"a": 3.334, "c": 3.327}, "sites": [["Nb", "1a", 0, 0, 0], ["P", "1d", "1/3", "2/3", 0.5]], "relaxed_in": "r²SCAN", "starting_structure": "a calculated one from the Open Quantum Materials Database", "slab": {"atoms": 10, "thickness_A": 16.6, "surface_cell": {"a": 3.33, "b": 3.33, "gamma": 120.0}}}, "values": {"mean_surface_energy_J_per_m2": 3.33, "work_function_eV": [5.22, 4.44], "mean_tensile_surface_stress_averaged_over_directions_N_per_m": 0.9, "outer_atoms_move_out_from_slab_middle_A": [{"P": -0.11}, {"Nb": -0.09}]}, "ground_state": {"method": "r²SCAN", "program": "dft", "energy_above_hull_meV_per_atom": 11, "magnetic_order": "none"}, "notes_on_the_results": {"notes": ["Another cut of this face gives 2.87 J/m².", "The remaining notes are on the crystal's structure and ground state.", "The crystal lies 11 meV per atom above another structure of this formula, one from the Materials Project in space group I4_1md."]}, "run_times": {"this_property": ["The learned potential PET-OMat, first guess at the structure, which DFT may not use (2 atoms): 9 s on 4 vCPUs (AMD EPYC).", "The learned potential PET-OMat, screening and relaxations of candidate slabs, 3 runs (at most 112 atoms): from 19 s (1 face) to 73 s (12 faces) on 16 vCPUs, summing to 2.0 min.", "r²SCAN relaxation in a fixed cell, 4 runs (cell with vacuum, 5 steps): from 11 s (10 atoms, 121 k-points) to 31 s (20 atoms, 77 k-points) on 16 vCPUs (AMD EPYC), summing to 77 s.", "r²SCAN single point, 2 runs (cell with vacuum): 23 s (14 atoms, 289 k-points) and 42 s (20 atoms, 170 k-points) on 16 vCPUs (AMD EPYC).", "r²SCAN single point, 6 runs: from 11 s (2 atoms, 5,780 k-points) to 91 s (2 atoms, 8,670 k-points) on 4 vCPUs (AMD EPYC), summing to 3.8 min.", "Together these used 86 vCPU-minutes.", "These runs were for 4 cuts of its faces together."]}}